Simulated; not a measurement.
{"formula": "Rb2NaTlF6", "space_group": "Fm-3m", "property": "Bader charges", "method": {"name": "r²SCAN, with Bader's analysis of the density", "program": "our DFT code", "known_error": "In our tests on over 100 crystals, our DFT code's and VASP's mean charges of an element differed by 0.01 e in the median, and by about 0.3 e at most, in perchlorates, where our DFT code's match a calculation with all the electrons."}, "notes": ["A Bader charge is not an oxidation state: in a salt it's usually smaller, and in an alloy it also counts how the atoms share the space.", "Our own script averages the atoms' charges, and gives any maximum of the density on a bond between two like atoms of a non-metal or metalloid to those atoms.", "The values leave out spin–orbit coupling.", "The remaining notes are on the crystal's structure and ground state.", "The gap of a halide in r²SCAN is typically 25 to 35% too narrow, by our tests."], "values": {"mean_charges_e": {"Rb": 0.91, "Na": 0.9, "Tl": 1.9, "F": -0.77}, "mean_basin_volumes_Å3": {"Rb": 25.6, "Na": 7.6, "Tl": 14.4, "F": 16.1}}, "structure": {"cell": {"a": 8.793}, "sites": [["Rb", "8c", 0.25, 0.25, 0.25], ["Na", "4a", 0, 0, 0], ["Tl", "4b", 0.5, 0.5, 0.5], ["F", "24e", 0.2542, 0, 0]], "relaxed_in": "r²SCAN", "starting_structure": "a calculated one from the Materials Project"}, "ground_state": {"method": "r²SCAN", "program": "our DFT code", "energy_above_hull_meV_per_atom": 0, "magnetic_order": "none"}, "run_times": {"this_property": ["Our DFT code, r²SCAN single point with Bader charges (10 atoms, 6×6×6 k-mesh): 5 s on 4 vCPUs (Intel Xeon)."]}}